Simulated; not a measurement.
{"stack": "GeO₂ on Ge(110)", "model": "The clean cell has 202 atoms and is 11.4 × 12.0 Å in the plane. It repeats 16 Å of Ge and 12 Å of amorphous GeO₂, with no vacuum. In the plane the Ge has r²SCAN's lattice constant (a = 5.677 Å). The film is one small, fully bonded network of about 3.7 g/cm³, which stands in for the glass. The channel's atoms with one, two and three bonds to O number 10, 0 and 1 at interface 1, and 10, 0 and 1 at interface 2. The cell is one of 48 networks that were annealed by switching bonds under a model of springs, with four H atoms on chosen sorts of site. The learned potential PET-MAD relaxed the lowest, and r²SCAN chose among eight for a low energy, a clean gap, a small field in the channel and a usual density. The cell was aged until 47 anneals and pushes with PET-MAD proposed nothing that r²SCAN put 0.01 eV lower. r²SCAN then relaxed its atoms and its period. A real interface has many local structures, and this is only one.", "method": "Plane-wave PAW DFT, with waves that fade out about a cutoff of 510 eV and end at 561, the one k-point (¼, ¼, ¼) and 0.01 eV of Gaussian smearing. The meta-GGA r²SCAN and the screened hybrid HSE06 each relaxed all the atoms, at a fixed lattice. A layer's band edges are calculated apart, in the same functional on a k-mesh, and lined up by the potential at its inner atoms. They are the bulk material's, and lack a thin layer's confinement, though a monolayer's are those of the lone sheet. A crystal's have r²SCAN's shift from spin–orbit coupling, which nothing else has, and a glass's lie in the tails of its bands. The edges of Ge are its own crystal's, unstrained, over the whole zone and with r²SCAN's shift from spin–orbit coupling. The edges of amorphous GeO₂ are the mean highest filled and lowest empty levels of 6 bulk cells of about 110 atoms, less any on an atom that lacks a bond. They lie in its bands' tails, lack spin–orbit coupling, and in HSE06 scatter by 0.08 and 0.06 eV. Learned potentials quenched those cells, which were picked from more for a low energy and a wide gap, and DFT relaxed them.", "known_errors": "Against 36 measured valence offsets at insulators, HSE06 was 0.73 eV off on average (36% of their size), mostly too low. That missed our marks, but beat predicting no change between like cases. Against 21 measured barriers for electrons, counted from either edge of the channel, HSE06 was 0.62 eV off on average (19% of their size). That missed our marks, but beat predicting no change between like cases. Laboratories differ by over 1 eV on several of these pairs, and many samples have an interlayer that these stacks lack. This stack's HSE06 barrier for holes from Ge into amorphous GeO₂, as a mean over its interfaces, is 0.70 eV (17%) under the median of 3 laboratories' measurements, which span 0.9 eV. So small an interface with a glass has a dipole of its own: over the unstrained models of SiO₂ on Si(001), HSE06's barrier for holes runs from 3.4 to 4.1 eV, a range of 18%. G₀W₀'s edges aren't shown to be better than the hybrids'.", "band_offsets": [{"at": "interface 1, Ge(110) under GeO₂", "from": "Ge", "into": "amorphous GeO₂", "barrier for holes, eV": {"HSE06": 3.2, "HISS": 3.65, "TASK": 2.75, "r²SCAN": 2.54}, "barrier for electrons, eV": {"HSE06": 1.33, "HISS": 1.7, "TASK": 1.75, "r²SCAN": 1.13}}, {"at": "interface 2, Ge(110) under GeO₂", "from": "Ge", "into": "amorphous GeO₂", "barrier for holes, eV": {"HSE06": 3.41, "HISS": 3.92, "TASK": 2.99, "r²SCAN": 2.74}, "barrier for electrons, eV": {"HSE06": 1.11, "HISS": 1.43, "TASK": 1.51, "r²SCAN": 0.93}}], "layers": [{"material": "Ge", "heights_angstrom": [0.0, 15.8], "bulk_gap_eV": {"HSE06": 0.67, "HISS": 0.93, "TASK": 0.73, "r²SCAN": 0.26}, "the edges' shifts by G₀W₀ from HSE06, in the bulk crystal, eV": {"valence": -0.51, "conduction": -0.39}, "HSE06's slope of an electron's energy along z, eV/nm, by a fit that is drawn towards zero where the sites scatter": -0.01}, {"material": "amorphous GeO₂", "heights_angstrom": [15.8, 27.3], "bulk_gap_eV": {"HSE06": 5.19, "HISS": 6.28, "TASK": 5.23, "r²SCAN": 3.94}, "HSE06's slope of an electron's energy along z, eV/nm, by a fit that is drawn towards zero where the sites scatter": -0.18}], "this_cell's_own_gap_at_its_k_point_eV": {"HSE06": 1.74, "HISS": 2.01, "TASK": 1.8, "r²SCAN": 1.35}, "structure_in_HSE06": {"lattice_angstrom": [[11.353, 0.0, 0.0], [0.0, 12.042, 0.0], [-0.237, 0.327, 27.283]], "symbols": ["Ge", "Ge", "Ge", "Ge", "Ge", "Ge", "Ge", "Ge", "Ge", "Ge", "Ge", "Ge", "Ge", "Ge", "Ge", "Ge", "Ge", "Ge", "Ge", "Ge", "Ge", "Ge", "Ge", "Ge", "Ge", "Ge", "Ge", "Ge", "Ge", "Ge", "Ge", "Ge", "Ge", "Ge", "Ge", "Ge", "Ge", "Ge", "Ge", "Ge", "Ge", "Ge", "Ge", "Ge", "Ge", "Ge", "Ge", "Ge", "Ge", "Ge", "Ge", "Ge", "Ge", "Ge", "Ge", "Ge", "Ge", "Ge", "Ge", "Ge", "Ge", "Ge", "Ge", "Ge", "Ge", "Ge", "Ge", "Ge", "Ge", "Ge", "Ge", "Ge", "Ge", "Ge", "Ge", "Ge", "Ge", "Ge", "Ge", "Ge", "Ge", "Ge", "Ge", "Ge", "Ge", "Ge", "Ge", "Ge", "Ge", "Ge", "Ge", "Ge", "Ge", "Ge", "Ge", "Ge", "H", "H", "Ge", "H", "O", "H", "Ge", "Ge", "Ge", "Ge", "Ge", "Ge", "Ge", "Ge", "Ge", "Ge", "Ge", "Ge", "Ge", "Ge", "Ge", "Ge", "Ge", "Ge", "Ge", "Ge", "Ge", "Ge", "Ge", "Ge", "Ge", "Ge", "Ge", "Ge", "Ge", "Ge", "O", "O", "O", "O", "O", "O", "O", "O", "O", "O", "O", "O", "O", "O", "O", "O", "O", "O", "O", "O", "O", "O", "O", "O", "O", "O", "O", "O", "O", "O", "O", "O", "O", "O", "O", "O", "O", "O", "O", "O", "O", "O", "O", "O", "O", "O", "O", "O", "O", "O", "O", "O", "O", "O", "O", "O", "O", "O", "O", "O", "O", "O", "O", "O", "O", "O", "O", "O", "O", "O"], "positions_angstrom": [[1.32, 4.08, 0.89], [7.25, 3.99, 0.88], [2.77, 2.11, 0.7], [1.33, 0.13, 0.85], [8.65, 1.96, 0.97], [7.08, 0.12, 0.92], [2.61, 6.17, 0.77], [2.66, 10.08, 0.81], [1.19, 8.14, 1.05], [8.47, 6.13, 0.75], [8.39, 10.12, 0.81], [7.05, 8.11, 1.04], [-0.01, 0.05, 2.91], [4.25, 2.12, 2.71], [5.58, 0.07, 2.84], [10.0, 2.09, 2.96], [11.22, 8.14, 3.05], [4.23, 6.11, 2.72], [4.16, 10.11, 2.81], [5.62, 8.12, 2.99], [9.87, 6.11, 2.83], [9.81, 10.14, 2.84], [-0.02, 4.13, 2.94], [5.71, 4.1, 2.81], [1.42, 0.07, 4.88], [7.01, 0.09, 4.84], [1.39, 8.1, 4.94], [7.04, 8.12, 4.97], [2.81, 2.1, 4.76], [2.84, 6.11, 4.79], [1.41, 4.12, 4.9], [8.46, 2.09, 4.87], [8.46, 6.1, 4.85], [7.04, 4.1, 4.87], [2.81, 10.1, 4.86], [8.44, 10.14, 4.86], [-0.04, 4.11, 6.88], [4.2, 2.1, 6.8], [4.23, 6.11, 6.84], [5.63, 4.1, 6.87], [9.89, 2.1, 6.86], [9.89, 6.1, 6.87], [-0.04, 0.09, 6.86], [5.62, 0.1, 6.85], [4.23, 10.11, 6.86], [9.89, 10.12, 6.85], [-0.05, 8.11, 6.91], [5.64, 8.11, 6.97], [1.37, 4.12, 8.89], [7.06, 4.1, 8.86], [2.77, 2.1, 8.81], [1.36, 12.13, 8.87], [8.49, 2.1, 8.86], [7.07, 12.13, 8.82], [2.8, 6.11, 8.85], [2.78, 10.12, 8.85], [1.37, 8.1, 8.9], [8.49, 6.11, 8.9], [8.48, 10.11, 8.86], [7.07, 8.1, 8.97], [-0.06, 12.13, 10.87], [4.21, 2.09, 10.8], [5.63, 12.12, 10.79], [9.91, 2.13, 10.85], [-0.03, 8.11, 10.92], [4.21, 6.1, 10.87], [4.24, 10.1, 10.81], [5.64, 8.1, 10.99], [9.86, 6.12, 10.96], [9.9, 10.1, 10.86], [-0.04, 4.13, 10.9], [5.62, 4.1, 10.84], [1.41, 12.08, 12.83], [7.16, 12.13, 12.68], [1.45, 8.14, 12.88], [6.98, 8.15, 13.09], [2.78, 2.07, 12.79], [2.8, 6.1, 12.89], [1.37, 4.08, 12.92], [8.46, 2.13, 12.81], [8.37, 6.11, 12.97], [6.94, 4.1, 12.89], [2.91, 10.15, 12.84], [8.49, 10.08, 12.85], [11.19, 4.0, 14.87], [4.2, 2.03, 14.78], [4.14, 6.24, 14.96], [5.44, 4.14, 14.88], [9.86, 1.94, 14.8], [9.9, 6.08, 14.91], [-0.05, 12.01, 14.78], [5.87, 0.26, 14.69], [4.36, 10.38, 14.84], [9.9, 10.04, 14.84], [-0.04, 8.06, 14.82], [5.51, 8.26, 15.18], [9.01, 10.03, 16.09], [9.28, 10.08, -0.43], [5.46, 12.18, 25.32], [3.98, 12.27, 25.02], [5.63, 10.91, 17.63], [6.33, 11.44, 17.21], [8.46, 1.22, 16.67], [3.34, 1.57, 21.86], [8.27, 8.12, 20.01], [5.96, 4.46, 25.25], [0.25, 8.91, 23.57], [2.04, 7.05, 25.02], [4.76, 9.35, 26.04], [11.09, 0.72, -0.92], [0.07, 3.89, 25.26], [10.42, 0.71, 18.81], [9.0, 1.58, 21.66], [4.79, 3.94, 20.04], [8.63, 4.26, 23.47], [3.06, 3.09, 24.77], [0.24, 3.57, 17.92], [2.03, 7.29, 17.29], [6.1, 9.34, 18.19], [6.9, 3.69, 17.81], [2.08, 5.16, 19.6], [6.23, 12.13, 22.33], [6.68, 5.89, 21.64], [9.14, 5.82, 18.13], [5.75, 7.36, 24.04], [3.37, 8.88, 19.73], [7.72, 9.53, 22.75], [1.83, 11.71, 19.83], [2.47, 12.16, 16.74], [10.11, 11.49, 23.75], [10.45, 7.46, 25.89], [1.97, 6.91, 21.97], [2.73, 12.27, 18.45], [6.94, 7.08, 20.43], [8.0, 2.36, 17.91], [5.41, 8.29, 27.23], [3.11, 1.62, 16.12], [10.95, 8.55, 27.16], [7.72, 9.29, 18.85], [9.34, 1.85, 26.8], [9.08, 6.56, 26.45], [6.72, 3.97, 16.1], [0.15, 11.53, 19.39], [6.16, 4.36, 21.02], [5.35, 6.51, 22.59], [6.38, 0.73, 23.95], [5.76, 4.06, 26.92], [8.77, 8.95, 21.47], [0.18, 2.14, 25.17], [1.31, 6.31, 18.54], [7.57, 5.14, 18.51], [6.12, 6.19, 25.26], [7.22, 8.27, 23.83], [7.44, 3.74, 24.63], [6.3, 10.39, 22.2], [5.93, 0.98, 26.77], [9.22, 12.06, 17.74], [0.79, 11.97, 16.34], [0.56, 7.91, 22.19], [10.02, 0.96, 22.92], [10.15, 8.37, 24.43], [0.8, 8.11, 16.39], [3.23, 2.31, 26.33], [3.07, 6.75, 26.39], [9.87, 1.63, 20.17], [0.44, 6.39, 25.49], [5.98, 10.52, 25.62], [10.26, 4.54, 18.45], [3.68, 3.04, 21.01], [4.46, 8.41, 24.59], [5.43, 3.2, 18.6], [8.08, 5.72, 22.68], [5.08, 9.05, 19.58], [3.01, 6.22, 16.33], [11.11, 1.92, 17.76], [4.56, 3.9, 24.37], [2.92, 8.54, 18.08], [3.14, 10.7, 16.07], [2.47, 10.2, 20.39], [3.82, 5.27, 19.47], [1.53, 3.6, 19.08], [1.5, 5.42, 21.22], [11.13, 4.24, 26.96], [3.13, 7.62, 20.9], [1.75, 4.25, 24.82], [7.51, 0.73, 21.35], [1.57, 8.73, 24.72], [8.71, 3.21, 22.09], [1.95, 0.82, 21.13], [0.83, 4.06, 16.35], [4.68, 0.48, 21.67], [9.08, 6.34, 16.47], [10.46, 11.65, 25.44], [0.02, 10.53, 23.04], [9.48, 7.13, 19.24], [2.66, 6.48, 23.51], [2.88, 1.89, 23.51], [10.19, 4.51, 24.2], [7.03, 0.35, 16.07], [6.14, 8.18, 16.86], [8.56, 10.74, 23.66], [3.38, 10.25, 26.59]]}, "run_times": ["r²SCAN relaxation (202 atoms): 109 s on 16 vCPUs (AMD EPYC).", "r²SCAN single point with a search for lower states in the DFT code (202 atoms): 102 s on 32 vCPUs (AMD EPYC).", "HSE06 relaxation (202 atoms): 318 s on 32 vCPUs (AMD EPYC).", "HSE06 single point with a search for lower states in the DFT code (202 atoms): 50 s on one H200.", "HISS single point with a search for lower states in the DFT code (202 atoms): 68 s on one H200.", "TASK single point with a search for lower states in the DFT code (202 atoms): 105 s on 32 vCPUs (AMD EPYC)."]}